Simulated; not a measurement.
{"formula": "Rb4U3SnO12", "space_group": "Im-3m", "property": "refractive index and optical absorption", "method": {"name": "r²SCAN with spin–orbit coupling, by independent particles, with the shift that would give HSE06's gap without the coupling, and without excitons, local fields or phonons", "program": "dft", "known_error": "In our tests it missed 15 measured gaps of compounds of Tl, Pb or Bi by 0.4 eV on average, mostly too low, and eight refractive indices were 4% too high."}, "notes": ["Each transition is smeared by 0.1 eV, which limits how well an onset is placed.", "The remaining notes are on the crystal's structure and ground state.", "Where empty 5f levels set the gap, that in r²SCAN can be far narrower than a hybrid functional's, and we haven't tested it against measurement.", "With spin–orbit coupling a gap in r²SCAN is usually too narrow, so it needn't be nearer the real one than the gap without."], "caution": "Some of these results are doubtful; see the notes after them.", "values": {"refractive_index_at_long_wavelengths": 2.16, "electronic_permittivity": 4.66, "refractive_index_at_589_nm": 2.29, "abbe_number": null, "onset_of_direct_absorption_at_1_per_μm_eV": 2.41, "onset_above_band_gap_eV": 0.09, "onset_of_direct_absorption_at_10_per_μm_eV": 3.39, "direct_absorption_at_589_nm_per_μm": 0, "efficiency_of_an_ideal_solar_cell_0.5_μm_thick_by_direct_absorption_percent": 12.7}, "structure": {"cell": {"a": 8.737}, "sites": [["Rb", "8c", 0.25, 0.25, 0.25], ["U", "6b", 0, 0.5, 0.5], ["Sn", "2a", 0, 0, 0], ["O", "12d", 0.25, 0, 0.5], ["O", "12e", 0.2774, 0, 0]], "relaxed_in": "r²SCAN", "starting_structure": "a calculated one from the Alexandria database"}, "ground_state": {"method": "r²SCAN", "program": "dft", "energy_above_hull_meV_per_atom": 79, "magnetic_order": "none"}, "notes_on_the_results": {"notes": ["Every transition is moved up by 1.35 eV, which without the coupling would make the least direct gap 2.53 eV, as in HSE06. The coupling narrows r²SCAN's least direct gap by 0.18 eV, to 1.00 eV, which the shift makes 2.35 eV. It narrows r²SCAN's band gap by 0.18 eV, and the same change turns the 2.50 eV in HSE06 into 2.32 eV. The calculated cell is nearly 4 copies of a smaller one, whose bands it folds together, so the least direct gap here may be an indirect gap of that smaller cell.", "Up to 9 eV, the mean ε₂, smoothed by 0.1 eV, has peaks of 0.48 at 2.7 eV, 2.1 at 3.5 eV, 7.8 at 4.8 eV and 4.4 at 8.1 eV.", "The index rises by 0.1083 from 656 to 486 nm, for an Abbe number of 11.9, which doesn't count, since the crystal absorbs at or near those wavelengths.", "Sunlight (AM1.5G) offers 8.6 mA/cm² above the band gap of 2.32 eV, of which a film 500 nm thick on a mirror, with no reflection at its front, absorbs 6.8. With only the radiative loss of a perfect absorber with that gap, a film's efficiency would be 12.7%. That is as uncertain as the absorption near the edge.", "Without the coupling, by the same functional and shift, absorption would reach 1 per μm at 3.07 eV, which is 0.57 eV above its band gap of 2.50 eV; the index at 589 nm would be 2.26; a film's efficiency would be 3.9%.", "With an empty 5f shell, the real absorption can begin far under HSE06's gap. UO₃'s begins about 1 eV under it (Wei et al., Chem. Sci. 16, 6744, 2025), and uranyl salts absorb from 2.5 eV (Skrodzki et al., Sci. Rep. 8, 11629, 2018), though our HSE06 gives UO₂F₂ a gap of 5.0 eV. The shift exceeds the unshifted direct gap with the coupling, so the strength of the absorption near the edge is uncertain. r²SCAN misplaces the f levels of uranium, so the transitions from or to them are unreliable.", "HSE06's own gap with the coupling is 2.14 eV, where this spectrum takes 2.32."]}, "run_times": {"this_property": ["HSE06 single point (20 atoms, 4×4×4 k-mesh): 73 s on 16 vCPUs (Intel Xeon).", "r²SCAN+SOC single point with band energies (20 atoms, 3×3×3 k-mesh, with a search for the band edges over many further k-points): 12 s on 16 vCPUs (Intel Xeon).", "r²SCAN+SOC single point with independent-particle optics (20 atoms, 6×6×6 k-mesh, 24×24×24 k-mesh for the optics, 208 empty bands): 69 min on 32 vCPUs (Intel Xeon).", "r²SCAN single point with independent-particle optics (20 atoms, 6×6×6 k-mesh, 24×24×24 k-mesh for the optics, 186 bands): 3.1 min on 16 vCPUs (Intel Xeon).", "r²SCAN single point with independent-particle optics (20 atoms, 4×4×4 k-mesh, 186 bands, k·p interpolation between the k-points): 1.7 min on 4 vCPUs (Intel Xeon).", "Together these used 38 vCPU-hours."]}}